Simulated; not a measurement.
{"title": "Pt dissolved in ZrN", "series": ["Guests in ZrN, between the sites", "Guests in ZrN, on the N site", "Guests in ZrN, on the Zr site", "Pt in conducting nitrides, between the sites", "Pt in conducting nitrides, on a metal's site", "Pt in conducting nitrides, on a non-metal's site"], "method": "Plane-wave PAW DFT in our DFT code, in a neutral periodic cell of the ideal crystal, of fixed size, at 0 K, with no zero-point energy or spin–orbit coupling. The learned potential PET-OMat-S 1.0 proposed starting structures, and gives none of the values. r²SCAN relaxed them with quicker settings: a 2×2×2 k-mesh, a smearing of 0.2 eV, coarser grids, larger cores for a host's late metals, and plane waves that fade out around 390 eV. r²SCAN's energies are single points at those structures, on a 6×6×6 mesh (interpolated from a coarser one) with that cutoff at 570 eV and a search for lower electronic and magnetic states, and are extrapolated from a smearing of 0.1 eV to none. PBEsol, RPBE and optB86b-vdW gave single points on the coarse mesh, with spin only where r²SCAN has moments and with those structures stretched to each one's own lattice, and take r²SCAN's correction for the mesh.", "definitions": "A solution energy is that of putting one guest atom in the crystal, and is positive where that costs energy. The guest comes from face-centred cubic Pt. A removed host atom goes to a reservoir at either of two limits. Each is where the host meets that pure element (hexagonal close-packed Zr; N₂ gas) or, if that comes first, where the other element's vacancies cost nothing. Each method has its own limits, which are named as in r²SCAN. These are outer bounds, which ignore antisites, the host's other compounds and any that the guest would form. A relaxation volume is by how much the defect would swell a free crystal, from the cell's pressure. The strain energy is roughly what that swelling would take off the solution energy, and hasn't been taken off. A route's highest saddle includes the making of any vacancy, and so is its activation energy in equilibrium, along its easiest direction. Routes and sites that aren't listed aren't compared, and may be lower.", "known_errors": "These solution energies haven't been checked against measurements. Interstitials' barriers in compounds haven't been checked against measurements. In compounds, activation energies were on average 51% off the measured ones, and 9 of 10 were too high. That misses our mark for the values. In tests, a final mesh 1.6 times as dense moved 9 solution energies by 0.03 eV on average (0.9% of their size, and 0.06 eV at most). Cells of twice the size moved 15 solution energies by 0.05 eV on average (1.4% of their size, and 0.19 eV at most). VASP in our DFT code's place moved 9 solution energies by 0.01 eV on average (0.3% of their size, and 0.03 eV at most).", "host": {"name": "ZrN", "structure": "rock salt", "space_group": "Fm-3m (225)", "r²SCAN lattice constants, Å": [4.586, 4.586, 4.586], "r²SCAN bulk modulus, GPa": 262, "supercell": "128 sites, at least 12.97 Å from their images", "formation energy, eV per atom": {"r²SCAN": -1.94, "PBEsol": -1.94, "RPBE": -1.54, "optB86b-vdW": -1.95}, "r²SCAN mean Bader charges, e": {"Zr": 1.98, "N": -1.98}, "r²SCAN chemical potentials, in eV from the pure elements'": {"Zr-rich (where N vacancies cost nothing)": {"Zr": -0.4, "N": -3.48}, "N-rich (where Zr vacancies cost nothing)": {"Zr": -2.62, "N": -1.26}}}, "sites": {"on the Zr site": {"solution energy, eV": {"against pure Zr": {"r²SCAN": 5.21, "PBEsol": 5.76, "RPBE": 5.04, "optB86b-vdW": 5.55}, "Zr-rich (where N vacancies cost nothing)": {"r²SCAN": 4.81, "PBEsol": 5.29, "RPBE": 4.58, "optB86b-vdW": 5.16}, "N-rich (where Zr vacancies cost nothing)": {"r²SCAN": 2.59, "PBEsol": 2.32, "RPBE": 2.61, "optB86b-vdW": 2.34}}, "agreement": "r²SCAN, PBEsol, RPBE and optB86b-vdW put its value against pure Zr from 5.04 to 5.76 eV, a spread of 14% of r²SCAN's value.", "in r²SCAN": {"guest's nearest atoms' distances, Å": {"N": [2.07, 2.07, 2.59, 2.59], "Zr": [2.59]}, "guest's Bader charge, e": -0.14, "guest's Bader volume, Å³": 17.7, "guest's moment, μB": 0.0, "relaxation volume, Å³": 5.0, "those distances in the perfect crystal, Å": {"N": [2.29, 2.29, 2.29, 2.29, 2.29, 2.29]}, "guest's distance from the site, Å": 0.77, "largest move of a host atom, Å": 0.24, "strain energy of the fixed cell, eV": 0.01, "atoms around the guest (x y z from it, Å)": "N 0.66 1.96 0.01; N -1.96 -0.66 -0.01; N 0.59 -0.59 -2.45; N 0.59 -0.59 2.45; Zr -1.83 1.83 0.00; Zr 0.54 1.71 -2.28; Zr -1.71 -0.55 -2.28; Zr -1.71 -0.54 2.28; Zr 0.54 1.71 2.28; N 2.96 -0.57 0.00; N 0.57 -2.96 0.00; Zr 2.85 1.69 0.00; Zr -1.69 -2.85 0.00; N -1.76 1.76 -2.30; N -1.76 1.76 2.30"}}, "on the N site": {"solution energy, eV": {"against pure N": {"r²SCAN": 5.68, "PBEsol": 5.91, "RPBE": 4.93, "optB86b-vdW": 5.79}, "Zr-rich (where N vacancies cost nothing)": {"r²SCAN": 2.2, "PBEsol": 2.51, "RPBE": 2.3, "optB86b-vdW": 2.28}, "N-rich (where Zr vacancies cost nothing)": {"r²SCAN": 4.41, "PBEsol": 5.48, "RPBE": 4.27, "optB86b-vdW": 5.1}}, "agreement": "r²SCAN, PBEsol, RPBE and optB86b-vdW put its value against pure N from 4.93 to 5.91 eV, a spread of 17% of r²SCAN's value.", "in r²SCAN": {"guest's nearest atoms' distances, Å": {"Zr": [2.51, 2.51, 2.51, 2.51, 2.51, 2.51]}, "guest's Bader charge, e": -1.81, "guest's Bader volume, Å³": 21.6, "guest's moment, μB": 0.0, "relaxation volume, Å³": 17.3, "those distances in the perfect crystal, Å": {"Zr": [2.29, 2.29, 2.29, 2.29, 2.29, 2.29]}, "guest's distance from the site, Å": 0.0, "largest move of a host atom, Å": 0.21, "strain energy of the fixed cell, eV": 0.16, "atoms around the guest (x y z from it, Å)": "Zr -2.51 0.00 0.00; Zr 0.00 0.00 -2.51; Zr 0.00 2.51 0.00; Zr 0.00 -2.51 0.00; Zr 2.51 0.00 0.00; Zr 0.00 0.00 2.51; N -2.32 0.00 -2.32; N 0.00 -2.32 -2.32; N 0.00 2.32 2.32; N -2.32 -2.32 0.00; N 2.32 2.32 0.00; N 2.32 0.00 2.32; N -2.32 2.32 0.00; N 0.00 2.32 -2.32; N -2.32 0.00 2.33; N 2.33 0.00 -2.32; N 0.00 -2.33 2.33; N 2.33 -2.33 0.00"}}, "added, as an interstitial": {"solution energy, eV": {"r²SCAN": 8.09, "PBEsol": 8.53, "RPBE": 7.85, "optB86b-vdW": 8.3}, "agreement": "r²SCAN, PBEsol, RPBE and optB86b-vdW put it from 7.85 to 8.53 eV, a spread of 8% of r²SCAN's value.", "in r²SCAN": {"form": "The guest is on a site of N, 0.13 Å from its centre. An atom of N lies off the sites, 2.02 Å from the guest.", "guest's nearest atoms' distances, Å": {"N": [2.02], "Zr": [2.45, 2.45, 2.45, 2.58, 2.58, 2.59]}, "guest's Bader charge, e": -1.44, "guest's Bader volume, Å³": 20.0, "guest's moment, μB": 0.0, "relaxation volume, Å³": 27.7, "atoms around the guest (x y z from it, Å)": "N -1.17 1.17 1.17; Zr -0.06 0.06 -2.45; Zr -0.06 -2.45 0.06; Zr 2.45 0.06 0.06; Zr -2.58 0.07 0.07; Zr -0.07 2.58 0.08; Zr -0.07 0.08 2.58; N 2.28 0.07 -2.28; N 2.28 -2.28 0.07; N -0.07 -2.28 -2.28; N -2.40 0.08 -2.23; N -2.40 -2.23 0.08; N 2.23 2.40 0.07; N 2.23 0.07 2.40; N -0.07 2.40 -2.24; N -0.07 -2.24 2.41", "strain energy of the fixed cell, eV": 0.41}}}, "compared": {"Zr-rich (where N vacancies cost nothing)": {"lowest of these sites": {"r²SCAN": "N site", "PBEsol": "N site", "RPBE": "N site", "optB86b-vdW": "N site"}, "each route's highest saddle over the guest on its lowest site, or in a pair with a vacancy where that lies lower, eV": {"as an interstitial": {"r²SCAN": 7.83, "PBEsol": 7.8, "RPBE": 7.3, "optB86b-vdW": 7.87}, "by N vacancies": {"r²SCAN": 3.42, "PBEsol": 3.56, "RPBE": 3.15, "optB86b-vdW": 3.49}}, "such a pair's depth under the lowest site, with its vacancy paid for and with no clusters, eV": {"on N sites": {"r²SCAN": 0.03, "PBEsol": 0.04, "RPBE": 0.02, "optB86b-vdW": 0.03}}, "lowest of these routes": {"r²SCAN": "by N vacancies", "PBEsol": "by N vacancies", "RPBE": "by N vacancies", "optB86b-vdW": "by N vacancies"}}, "N-rich (where Zr vacancies cost nothing)": {"lowest of these sites": {"r²SCAN": "Zr site", "PBEsol": "Zr site", "RPBE": "Zr site", "optB86b-vdW": "Zr site"}, "each route's highest saddle over the guest on its lowest site, eV": {"as an interstitial": {"r²SCAN": 7.41, "PBEsol": 7.95, "RPBE": 6.96, "optB86b-vdW": 7.78}, "by N vacancies": {"r²SCAN": 7.43, "PBEsol": 9.66, "RPBE": 6.75, "optB86b-vdW": 9.04}}, "lowest of these routes": {"r²SCAN": "as an interstitial", "PBEsol": "as an interstitial", "RPBE": "by N vacancies", "optB86b-vdW": "as an interstitial"}}}, "run_times": ["r²SCAN relaxation of the perfect supercell, in our DFT code (128 atoms): 57 s on 16 vCPUs (AMD EPYC).", "r²SCAN single points at the full cutoff, on the fine mesh with a search for lower electronic states, and on the coarse mesh, in our DFT code, 6 runs (128 to 129 atoms): 397 to 1,567 s each on 32 vCPUs (AMD EPYC, Intel Xeon).", "single points in PBEsol, RPBE, optB86b-vdW, in our DFT code, 4 runs (128 to 129 atoms): 198 to 1,320 s each on 8 vCPUs (AMD EPYC, Intel Xeon).", "relaxations of a reference crystal or molecule in each functional, in our DFT code, 8 runs (1 to 2 atoms): 7 to 32 s each on 8 vCPUs (AMD EPYC, Intel Xeon).", "a search for single sites' forms with the learned potential PET-OMat-S 1.0, which only proposes structures, 2 runs (128 atoms): 46 to 115 s each on 4 vCPUs (AMD EPYC).", "r²SCAN relaxations of one site, in our DFT code, 2 runs (128 atoms): 56 to 432 s each on 8 vCPUs (AMD EPYC, Intel Xeon).", "a search for forms and paths with the learned potential PET-OMat-S 1.0, which only proposes structures (129 atoms): 1,535 s on 8 vCPUs (Intel Xeon).", "a stretch of the search for the lowest path, which is many r²SCAN relaxations and elastic bands, in our DFT code, 3 runs (129 atoms): 4 to 3,074 s each on 16 vCPUs (AMD EPYC, AMD EPYC 9755, Intel Xeon).", "r²SCAN single points at the full cutoff, on the fine mesh with a search for lower electronic states, and on the coarse mesh, in our DFT code (129 atoms): 1,144 s on 16 vCPUs (AMD EPYC)."]}